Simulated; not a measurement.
{"material": "amorphous Hf₆₉Ta₃₁ oxide", "family": "amorphous high-κ oxides", "design": {"base": "Hf", "second": "Ta", "second_percent": 31, "third": null, "third_percent": 0, "fourth": null, "fourth_percent": 0, "nitrogen": 0}, "nominal_atomic_percent": {"Hf": 21.87, "O": 68.3, "Ta": 9.83}, "method": "One cell of this glass, which learned potentials quenched from the melt and DFT then relaxed. One cell's values scatter about the glass's. Springs kept the hot anions from pairing. So fast a quench leaves more disorder than a real glass has, and the composition may really crystallise or unmix. VASP then calculated the cells in r²SCAN+rVV10 at one k-point, without spin. A cell counts as relaxed if no force is over 0.15 eV/Å. A learned potential proposes how the ions follow a strain or a field, and directions in which it slides are pinned. That can leave one cell's modulus a fifth too high. The moduli are Voigt's averages, an upper bound. Neighbours are counted within 1.32 times the cation's usual distance to its three nearest anions, and their means are over the cations. The mean bond length averages each kind of bond's median. The formation energy is from the elements' crystals and molecules, whose runs had their own cutoff and k-meshes, with no correction. The electrons' responses are plain r²SCAN's. The spectrum is of independent electrons on a finer mesh, with the empty bands raised by HSE06's shift. Tauc's line is fitted where α is 30,000 to 200,000 per cm, and no gap is given where it ends well below the cells' lowest transitions. The index is at 633 nm, from ε∞ in a finite field, with that spectrum's dispersion.", "check_against_measurements": {"summary": "Against measurements on dense films and bulk glasses of oxides and oxynitrides, this method's mean error, and its root-mean-square error in a change, were: density 1% low and 5% (45 cases); Young's modulus 18% low and 21% (29 cases); index 1% high and 3% (34 cases); dielectric constant κ 3% low and 37% (76 cases); Tauc gap 13% low and 23% (31 cases, and 1 with no value). Over amorphous materials of all sorts, they were 1% high and 2% for 50 bond lengths, and 1% high and 13% for 53 coordination numbers. No formation energy or thermal conductivity was compared.", "properties": {"density": {"bar": "met", "least_change_taken_as_resolved": "12%"}, "Young's modulus": {"bar": "missed, with an error in a change of 21% (23% among films), against a bar of 11% and 64% for predicting no change", "least_change_taken_as_resolved": "26%"}, "refractive index": {"bar": "missed, with an error in a change of 4.1% among films, against a bar of 3.5% and 19% for predicting no change", "least_change_taken_as_resolved": "7%"}, "dielectric constant κ": {"bar": "missed, with an error in a change of 37% (45% among films), against a bar of 15% and 90% for predicting no change", "least_change_taken_as_resolved": "57%"}, "Tauc gap": {"bar": "missed, with an error in a change of 23%, against a bar of 9% and 39% for predicting no change", "least_change_taken_as_resolved": "26%"}, "mean bond length": {"bar": "missed, with an error in a change of 2.7% among films, against a bar of 2% and 22% for predicting no change", "least_change_taken_as_resolved": "4%"}, "mean coordination number": {"bar": "missed, with an error in a change of 13% (15% among films), against a bar of 10% and 69% for predicting no change", "least_change_taken_as_resolved": "17%"}}}, "atoms_in_the_cell": {"Hf": 22, "O": 69, "Ta": 10}, "density_g_per_cm3": 9.042, "youngs_modulus_gpa": 146.4, "mean_coordination": 6.188, "mean_bond_length_angstrom": 2.067, "formation_energy_ev_per_atom": -3.503, "static_dielectric_constant": 18.854, "refractive_index": 2.118, "tauc_gap_ev": 5.027, "bulk_modulus_gpa": 139.625, "shear_modulus_gpa": 55.235, "electronic_dielectric_constant": 4.338, "hse06_gap_between_levels_at_gamma_ev": 4.895, "failures": [], "structure_from_the_learned_potential": {"cubic_cell_side_angstrom": 10.809, "positions_angstrom": {"Hf": [[0.657, 4.494, 7.135], [5.595, 7.884, 5.097], [3.073, 3.874, 9.408], [5.076, 4.836, 3.647], [1.606, 7.817, 6.956], [4.43, 5.327, 6.819], [10.417, 3.446, 4.09], [10.598, 10.42, 10.104], [7.766, 8.506, 10.481], [7.339, 1.45, 4.044], [6.022, 2.681, 9.396], [8.495, 8.416, 3.287], [9.249, 1.596, 7.137], [4.911, 6.388, 0.706], [7.255, 0.69, 0.913], [8.275, 5.601, 5.37], [6.285, 0.169, 7.312], [2.087, 5.129, 1.816], [5.026, 9.676, 2.296], [2.102, 9.027, 1.328], [0.653, 7.056, 4.003], [3.822, 0.621, 9.971]], "O": [[3.189, 3.706, 3.157], [7.709, 8.332, 5.497], [0.831, 8.463, 10.593], [1.048, 6.187, 5.875], [0.571, 6.534, 8.363], [4.291, 9.569, 9.18], [6.929, 2.706, 0.458], [6.147, 0.503, 2.635], [4.238, 2.628, 10.502], [8.681, 4.376, 3.522], [6.295, 5.206, 1.731], [5.908, 0.72, 10.285], [6.856, 4.598, 9.681], [4.224, 6.321, 5.022], [4.93, 1.286, 8.162], [2.648, 4.614, 7.391], [10.506, 0.196, 8.07], [5.873, 6.784, 7.068], [3.928, 5.879, 2.395], [9.004, 2.008, 5.175], [10.532, 8.772, 3.364], [3.472, 7.197, 7.785], [0.454, 5.728, 0.335], [4.522, 3.719, 5.439], [2.21, 9.84, 6.956], [2.745, 1.223, 6.189], [8.644, 10.437, 10.74], [3.356, 5.445, 10.736], [6.579, 5.992, 4.424], [1.794, 10.654, 9.476], [5.931, 7.339, 9.972], [10.509, 8.596, 6.627], [7.059, 9.067, 8.42], [6.192, 0.889, 5.524], [3.397, 1.019, 3.893], [9.551, 4.062, 8.671], [0.647, 5.044, 3.236], [7.324, 4.491, 6.866], [5.224, 9.264, 6.668], [4.826, 4.108, 8.41], [0.137, 1.851, 3.029], [3.542, 10.558, 1.0], [1.394, 3.397, 5.208], [4.032, 8.131, 1.218], [1.682, 7.207, 2.229], [6.368, 3.193, 3.429], [0.712, 0.078, 4.961], [4.248, 9.32, 4.228], [8.339, 1.985, 2.264], [1.924, 9.962, 3.086], [0.374, 2.358, 7.237], [9.242, 4.145, 0.816], [8.665, 6.669, 7.222], [8.655, 7.923, 1.37], [1.977, 8.321, 5.029], [8.784, 10.516, 3.389], [1.5, 3.416, 0.797], [6.379, 8.383, 3.251], [10.388, 1.722, 10.297], [9.562, 8.725, 9.165], [8.384, 10.58, 6.762], [0.401, 10.466, 1.265], [8.706, 6.539, 9.885], [7.549, 1.808, 8.184], [9.874, 4.406, 5.855], [6.466, 9.48, 0.864], [2.558, 1.97, 8.789], [1.057, 4.088, 9.158], [9.424, 6.811, 4.213]], "Ta": [[10.595, 6.989, 9.98], [7.697, 3.811, 1.879], [10.732, 3.494, 10.592], [5.118, 8.167, 8.341], [3.07, 2.654, 4.759], [8.075, 5.177, 8.464], [10.792, 10.773, 3.173], [2.601, 10.288, 4.949], [1.546, 0.796, 7.72], [8.758, 8.697, 7.113]]}}, "structure_relaxed_by_dft": {"cubic_cell_side_angstrom": 10.79, "positions_angstrom": {"Hf": [[0.685, 4.481, 7.096], [5.591, 7.872, 5.089], [3.043, 3.877, 9.415], [5.063, 4.832, 3.638], [1.608, 7.787, 6.931], [4.469, 5.284, 6.815], [10.407, 3.419, 4.091], [10.579, 10.401, 10.083], [7.746, 8.505, 10.456], [7.323, 1.449, 4.047], [6.012, 2.691, 9.382], [8.469, 8.387, 3.277], [9.235, 1.61, 7.135], [4.906, 6.389, 0.713], [7.254, 0.69, 0.926], [8.259, 5.551, 5.355], [6.281, 0.173, 7.334], [2.084, 5.123, 1.795], [5.014, 9.67, 2.302], [2.095, 9.01, 1.319], [0.636, 7.028, 3.984], [3.817, 0.639, 9.98]], "O": [[3.175, 3.697, 3.143], [7.691, 8.352, 5.462], [0.842, 8.447, 10.558], [1.04, 6.163, 5.842], [0.566, 6.524, 8.338], [4.302, 9.588, 9.161], [6.936, 2.707, 0.452], [6.135, 0.51, 2.645], [4.232, 2.639, 10.5], [8.668, 4.348, 3.54], [6.29, 5.213, 1.74], [5.895, 0.726, 10.276], [6.809, 4.637, 9.691], [4.224, 6.297, 5.024], [4.923, 1.313, 8.154], [2.664, 4.618, 7.371], [10.49, 0.197, 8.064], [5.876, 6.782, 7.059], [3.914, 5.873, 2.389], [9.0, 1.99, 5.163], [10.502, 8.749, 3.369], [3.469, 7.176, 7.781], [0.452, 5.706, 0.326], [4.541, 3.696, 5.423], [2.208, 9.805, 6.946], [2.745, 1.218, 6.169], [8.623, 10.425, 10.695], [3.347, 5.475, 10.708], [6.568, 5.98, 4.417], [1.793, 10.636, 9.475], [5.913, 7.348, 9.962], [10.495, 8.567, 6.601], [7.063, 9.04, 8.401], [6.192, 0.881, 5.536], [3.394, 1.005, 3.869], [9.484, 4.021, 8.701], [0.643, 5.021, 3.219], [7.255, 4.477, 6.865], [5.218, 9.254, 6.664], [4.808, 4.101, 8.424], [0.154, 1.845, 3.01], [3.534, 10.545, 1.013], [1.395, 3.392, 5.197], [4.023, 8.126, 1.222], [1.669, 7.194, 2.213], [6.36, 3.191, 3.419], [0.705, 0.074, 4.958], [4.244, 9.295, 4.23], [8.328, 1.973, 2.267], [1.911, 9.946, 3.076], [0.38, 2.349, 7.22], [9.247, 4.133, 0.846], [8.633, 6.655, 7.19], [8.675, 7.913, 1.346], [1.966, 8.299, 5.008], [8.75, 10.488, 3.367], [1.559, 3.426, 0.714], [6.357, 8.34, 3.228], [10.381, 1.715, 10.286], [9.556, 8.708, 9.135], [8.377, 10.575, 6.769], [0.382, 10.426, 1.265], [8.676, 6.538, 9.853], [7.536, 1.814, 8.186], [9.84, 4.361, 5.876], [6.47, 9.47, 0.884], [2.554, 1.977, 8.77], [1.035, 4.093, 9.102], [9.391, 6.784, 4.206]], "Ta": [[10.569, 6.985, 9.959], [7.677, 3.806, 1.877], [10.706, 3.498, 10.552], [5.092, 8.154, 8.327], [3.079, 2.642, 4.74], [8.036, 5.178, 8.46], [10.76, 10.743, 3.164], [2.593, 10.262, 4.939], [1.547, 0.787, 7.707], [8.739, 8.68, 7.093]]}}, "run_times": ["melt and quench on the learned potential PET-MAD-S 1.6 (101 atoms): 3,814 s on 4 vCPUs (Intel Xeon).", "r²SCAN+rVV10 relaxation in VASP, 6 runs (101 atoms): 388 to 1,785 s each on 16 vCPUs (AMD EPYC, Intel Xeon).", "r²SCAN response to a field in VASP, 4 runs (101 atoms): 1,856 to 2,283 s each on 16 vCPUs (AMD EPYC).", "r²SCAN+rVV10 force constants in VASP, 4 runs (101 atoms): 551 to 1,343 s each on 16 vCPUs (AMD EPYC).", "r²SCAN+rVV10 elastic constants in VASP, 6 runs (101 atoms): 917 to 1,680 s each on 16 vCPUs (AMD EPYC, Intel Xeon).", "HSE06 levels in VASP, 4 runs (101 atoms): 303 to 345 s each on 16 vCPUs (AMD EPYC).", "r²SCAN optical spectrum in VASP, 4 runs (101 atoms): 822 to 1,110 s each on 16 vCPUs (AMD EPYC).", "melt and quench on the learned potential PET-MAD-S 1.6 (with VASP's single points, to correct its pressure), 5 runs (101 atoms): 4,919 to 8,548 s each on 4 vCPUs (AMD EPYC)."]}